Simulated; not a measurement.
{"film": "hydrogenated amorphous silicon, with 10% H", "guest": "Pd", "charge": "0", "method": "Plane-wave PAW DFT in our DFT code, at Γ, in fixed periodic cells with one added atom of the guest. Many starts were proposed by a learned potential, and r²SCAN found every structure here, with a cutoff of 330 eV, coarse grids and a held total spin. Energies are single points at those structures, with a free spin and the program's search for lower electronic states, in r²SCAN, r²SCAN+rVV10 and PBEsol at 570 eV, and in HSE06 and DD-PBE0 at 510 eV. (The cutoffs are smooth, and the program's warnings quote their upper ends, 10% higher.) Another method may prefer another site, spin or path than r²SCAN's. DD-PBE0 is PBE0 with 1/ε∞ of exact exchange, here 0.09. A full shell with a wide gap was tested for a magnetic state only in r²SCAN. There is no spin–orbit coupling, and no thermal or zero-point term. A cell's highest filled and lowest empty Kohn–Sham levels are given where they lie at the guest, shifted for its images, which can put them outside the gap.", "cells": "The film is modelled by 6 periodic cells, with no surface, which were chosen from 20 for a low energy, a wide gap and few dangling bonds. First learned NEP potentials quenched them from the melt at a median rate of about 20 K/ps and a chosen density, with springs against gas molecules, and the learned PET-MAD-S 1.6 annealed those. r²SCAN, in an earlier build of our DFT code, then aged each by keeping whichever of over 100 local disturbances lowered it, and r²SCAN+rVV10 relaxed it to zero stress. This record uses 3 of them.", "check_against_measurements": "This has only loose comparisons, with trap-limited diffusion in amorphous silicon without hydrogen. r²SCAN's barriers of Cu⁺, Ag⁺ and Li⁺ are 9%, 27% and 41% under those, and neutral Au's is 29% over. In the method's main check, which it missed, singly charged ions' barriers in SiO₂ and As₂Se₃ were about a quarter too low.", "known_errors": "Cells' barriers scatter by a median 21% of their mean. A missed chain leaves a barrier too high, and a missed site too low. Searched twice as hard from another seed, 11 barriers under 2.8 eV moved by a mean of 7% (37% at worst). Higher ones are usually too high: 11 moved by a mean of 12% (39% at worst), mostly downwards. The RPA, at r²SCAN's structures, differed from 113 full shells' barriers by a mean of 4%, and VASP's r²SCAN from 14 barriers by 1%. In cells four times as large, 9 barriers at charge +1 moved by a mean of 1.4%, and 3 other saddles weren't found again. Real films have rarer and deeper traps, and other defects, than a few small cells do.", "film_alone": {"atoms_in_a_cell": {"H": 12, "Si": 108}, "density_g_per_cm3": 2.16, "r²SCAN_permittivity_at_Γ_as_a_median_of_three_cells": {"static": 11.52, "optical": 11.04}, "gap_at_Γ_eV": {"r²SCAN": 1.27, "r²SCAN+rVV10": 1.26, "PBEsol": 1.04, "HSE06": 1.65, "DD-PBE0": 1.51}}, "definitions": "A cell's barrier is the highest top on the lowest chain of hops found that takes the guest from its lowest site to a site at least 10 Å away, and counts from the lowest site. The search, in r²SCAN, pulled the guest from the low sites in many directions, ran elastic bands between some of them, converged the saddles that mattered, and relaxed to both sides of each. The other methods were run only at the first site and r²SCAN's one or two highest tops, so they can miss their own highest. It's that atom's own barrier, with no field and no other defect. The charge is the whole cell's, and the barrier has no correction for its images. The film's strain energy is that of its atoms as they stand, with the guest taken away, over the untouched film. Its lasting change compares the last site with the first, each emptied and relaxed. Two of the film's atoms count as bonded up to 0.33 Å over their covalent radii's sum, unless both are Si, Ge, B or P and they share two or more N, O or C neighbours. A bond is listed as broken or made only if their distance also changes by over 0.5 Å, and a metal's contacts with metals, Si or Ge aren't listed.", "this_charge's_mean_energy_over_the_stablest_at_mid-gap_eV": {"r²SCAN": 0.0, "HSE06": 0.0}, "mean_barrier_eV": {"r²SCAN": 1.37, "r²SCAN+rVV10": 1.36, "PBEsol": 1.21, "HSE06": 1.31, "DD-PBE0": 1.28}, "methods_spread_percent_of_r²SCAN's": 12, "methods_agree_on_the_cells'_order": true, "rates": {"about": "log₁₀ of the rate a second of such a move, from each method's mean barrier, with an assumed prefactor of 10¹³ a second, no field, and the film and the charge unchanged. An error of 0.2 eV is 1.5 powers of ten at 400 °C.", "100 °C": {"r²SCAN": -5.5, "r²SCAN+rVV10": -5.4, "PBEsol": -3.3, "HSE06": -4.7, "DD-PBE0": -4.3, "r²SCAN's_slowest_and_fastest_cells": [-12.2, 2.3]}, "400 °C": {"r²SCAN": 2.7, "r²SCAN+rVV10": 2.8, "PBEsol": 3.9, "HSE06": 3.2, "DD-PBE0": 3.4, "r²SCAN's_slowest_and_fastest_cells": [-0.9, 7.1]}}, "by_cell": {"cell 1": {"search": "117 pulls and 14 bands met 64 sites and 0 converged saddles, in 9,207 force calls, of which the last 3,983 gained little or nothing.", "barrier_eV": {"r²SCAN": 1.47, "r²SCAN+rVV10": 1.44, "PBEsol": 1.2, "HSE06": 1.33, "DD-PBE0": 1.29}, "r²SCAN": {"lowest_site": {"film's_bonds_changed": {"broken": {"Si–Si": 2}}, "neighbours_Å": "Si 2.27, Si 2.37, Si 2.42, Si 2.42, Si 2.55", "cell's_moment_μB": 0, "film's_strain_energy_eV": 1.35, "atoms_within_3.6_Å_of_the_guest_xyz": "Si -0.05 -0.95 2.06; Si 0.03 1.66 1.69; Si 1.80 -0.77 -1.43; Si -2.37 -0.34 -0.35; Si -1.08 -0.78 -2.17; Si 0.38 -2.59 -1.91; Si -0.42 3.27 0.05; Si 0.61 2.80 -1.98"}, "highest_top": {"distance_from_the_lowest_site_Å": 9.2, "film's_bonds_changed_since_then": {"made": {"Si–Si": 2}}, "neighbours_Å": "Si 2.30, Si 2.33, Si 2.38, Si 2.78, Si 2.90, Si 2.96", "cell's_moment_μB": 0, "film's_strain_energy_eV": 0.49, "atoms_within_3.6_Å_of_the_guest_xyz": "Si 2.14 -0.51 0.66; Si 1.02 2.04 0.50; Si -1.87 -1.36 -0.54; Si -2.62 0.36 0.85; Si -0.76 -0.97 -2.63; Si -0.43 2.64 -1.27; Si -0.95 -2.89 0.92; Si 1.27 -2.52 1.55; Si -1.50 0.78 2.83; Si 2.96 -0.95 -1.45; Si -0.46 1.31 -3.22; Si -2.64 2.35 -0.32; Si -0.35 2.79 2.25"}, "hops": [{"top_eV": 1.38, "top_is": "the highest point of a pull or a band, as no saddle converged", "neighbours_at_the_top_Å": "Si 2.39, Si 2.40, Si 2.43, Si 2.48, Si 2.58, Si 2.74, Si 2.74", "next_site_eV": 1.09, "neighbours_there_Å": "Si 2.36, Si 2.38, Si 2.42, Si 2.55, Si 2.60, Si 2.92, Si 2.94", "guest_moves_Å": 6.1, "film's_largest_move_Å": 0.6, "lesser_sites_passed": 3}, {"top_eV": 1.28, "top_is": "the highest point of a pull or a band, as no saddle converged", "neighbours_at_the_top_Å": "Si 2.33, Si 2.36, Si 2.41, Si 2.62, Si 2.71, Si 2.72, Si 2.74, Si 2.95", "next_site_eV": 0.74, "neighbours_there_Å": "Si 2.45, Si 2.45, Si 2.45, Si 2.60, Si 2.62, Si 2.63, Si 2.63, Si 2.67", "guest_moves_Å": 2.1, "film's_largest_move_Å": 0.2}, {"top_eV": 1.47, "top_is": "the highest point of a pull or a band, as no saddle converged", "neighbours_at_the_top_Å": "Si 2.30, Si 2.33, Si 2.38, Si 2.78, Si 2.90, Si 2.96", "next_site_eV": 0.88, "neighbours_there_Å": "Si 2.42, Si 2.46, Si 2.47, Si 2.48, Si 2.49, Si 2.64, Si 2.85", "guest_moves_Å": 2.5, "film's_largest_move_Å": 0.2}], "film's_bonds_changed_at_the_end": {"made": {"Si–Si": 2}}, "lasting_change_in_the_film_eV": 0.0}}, "cell 2": {"search": "295 pulls and 30 bands met 90 sites and 4 converged saddles, in 18,405 force calls, of which the last 4,142 gained little or nothing. It had gone on from a lower site that was found after it first ended.", "barrier_eV": {"r²SCAN": 1.86, "r²SCAN+rVV10": 1.86, "PBEsol": 1.75, "HSE06": 1.8, "DD-PBE0": 1.77}, "r²SCAN": {"lowest_site": {"film's_bonds_changed": {"broken": {"Si–Si": 5}, "made": {"Si–Si": 4}}, "neighbours_Å": "Si 2.38, Si 2.40, Si 2.46, Si 2.51, Si 2.53, Si 2.62", "cell's_moment_μB": 0, "film's_strain_energy_eV": 0.49, "atoms_within_3.6_Å_of_the_guest_xyz": "Si -2.35 0.38 0.12; Si 0.26 -2.36 -0.30; Si -0.58 -0.03 -2.39; Si -1.25 -0.56 2.10; Si 1.00 2.17 0.84; Si 0.96 0.35 2.42; Si 1.34 2.59 -1.51"}, "highest_top": {"distance_from_the_lowest_site_Å": 8.3, "film's_bonds_changed_since_then": "none", "neighbours_Å": "Si 2.27, Si 2.29, Si 2.40, Si 2.41, Si 2.56", "cell's_moment_μB": 0, "film's_strain_energy_eV": 1.12, "atoms_within_3.6_Å_of_the_guest_xyz": "Si 0.39 1.62 1.54; Si -0.09 -1.90 -1.27; Si -0.50 2.24 -0.69; Si 0.14 0.61 -2.32; Si 0.56 -0.80 2.37; Si -2.39 -1.91 -0.92; Si -0.78 -2.76 1.98; Si -2.79 2.03 -0.94"}, "hops": [{"top_eV": 1.81, "top_is": "the highest point of a pull or a band, as no saddle converged", "neighbours_at_the_top_Å": "Si 2.40, Si 2.40, Si 2.57, Si 2.60, Si 3.08", "next_site_eV": 0.91, "neighbours_there_Å": "Si 2.37, Si 2.41, Si 2.44, Si 2.44, Si 2.59", "guest_moves_Å": 4.0, "film's_largest_move_Å": 0.3}, {"top_eV": 1.86, "neighbours_at_the_top_Å": "Si 2.27, Si 2.29, Si 2.40, Si 2.41, Si 2.56", "next_site_eV": 1.22, "neighbours_there_Å": "Si 2.40, Si 2.43, Si 2.46, Si 2.47, Si 2.97, Si 2.98", "guest_moves_Å": 6.9, "film's_largest_move_Å": 0.2, "lesser_sites_passed": 3}], "film's_bonds_changed_at_the_end": "none", "lasting_change_in_the_film_eV": 0.0}}, "cell 3": {"search": "264 pulls and 30 bands met 122 sites and 2 converged saddles, in 18,687 force calls, of which the last 1,986 gained little or nothing.", "barrier_eV": {"r²SCAN": 0.79, "r²SCAN+rVV10": 0.78, "PBEsol": 0.68, "HSE06": 0.8, "DD-PBE0": 0.77}, "r²SCAN": {"lowest_site": {"film's_bonds_changed": "none", "neighbours_Å": "Si 2.38, Si 2.38, Si 2.45, Si 2.63, Si 2.74", "cell's_moment_μB": 0, "film's_strain_energy_eV": -0.67, "atoms_within_3.6_Å_of_the_guest_xyz": "Si -0.21 2.30 -0.54; Si -0.77 1.26 1.87; Si 0.95 -1.65 -1.54; Si 2.20 -1.36 0.49; Si -0.90 -0.50 -2.54; H -3.02 -0.83 -0.12; Si -0.40 1.80 -2.87; H -1.37 3.18 -0.18; Si -3.11 -0.32 -1.53; Si -1.32 -0.73 3.15"}, "highest_top": {"distance_from_the_lowest_site_Å": 3.6, "film's_bonds_changed_since_then": "none", "neighbours_Å": "Si 2.30, Si 2.49, Si 2.51, Si 2.52, Si 2.54, Si 2.56, Si 2.63, Si 3.03", "cell's_moment_μB": 0, "film's_strain_energy_eV": -0.6, "atoms_within_3.6_Å_of_the_guest_xyz": "Si 1.21 -1.89 -0.49; Si -1.57 -0.18 1.92; Si 1.36 0.00 -2.11; Si -0.52 1.56 -1.91; Si 0.28 1.27 2.19; Si -0.62 2.46 0.31; Si -0.01 -1.96 1.76; Si -2.98 -0.57 -0.10; Si -2.54 0.39 -2.33; Si 2.50 0.49 2.41"}, "hops": [{"top_eV": 0.79, "top_is": "the highest point of a pull or a band, as no saddle converged", "neighbours_at_the_top_Å": "Si 2.30, Si 2.49, Si 2.51, Si 2.52, Si 2.54, Si 2.56, Si 2.63, Si 3.03", "next_site_eV": 0.48, "neighbours_there_Å": "Si 2.40, Si 2.41, Si 2.45, Si 2.53, Si 2.58, Si 2.81, Si 3.03", "guest_moves_Å": 4.9, "film's_largest_move_Å": 0.2, "lesser_sites_passed": 1}, {"top_eV": 0.67, "top_is": "the highest point of a pull or a band, as no saddle converged", "neighbours_at_the_top_Å": "Si 2.38, Si 2.39, Si 2.49, Si 2.63, Si 2.65, Si 3.09", "next_site_eV": 0.3, "neighbours_there_Å": "Si 2.38, Si 2.48, Si 2.53, Si 2.58, Si 2.62, Si 2.85, Si 2.92", "guest_moves_Å": 1.8, "film's_largest_move_Å": 0.2}, {"top_eV": 0.77, "top_is": "the highest point of a pull or a band, as no saddle converged", "neighbours_at_the_top_Å": "Si 2.42, Si 2.43, Si 2.45, Si 2.65, Si 2.82, Si 2.84, Si 2.88", "next_site_eV": 0.17, "neighbours_there_Å": "Si 2.38, Si 2.39, Si 2.42, Si 2.46, Si 2.52, Si 2.52", "guest_moves_Å": 4.6, "film's_largest_move_Å": 0.3, "lesser_sites_passed": 2}, {"top_eV": 0.4, "top_is": "a site with next to no barrier beside it", "neighbours_at_the_top_Å": "Si 2.37, Si 2.41, Si 2.42, Si 2.47, Si 2.79", "next_site_eV": 0.4, "neighbours_there_Å": "Si 2.37, Si 2.41, Si 2.42, Si 2.47, Si 2.79", "guest_moves_Å": 1.3, "film's_largest_move_Å": 0.3}], "film's_bonds_changed_at_the_end": "none", "lasting_change_in_the_film_eV": 0.0}}}, "doubts": ["Some of these results are doubtful; see the notes after them."], "notes_on_the_results": {"doubts": ["The highest top in cell 1 is the highest point of a pull or a band, as no saddle converged, so it's rough, and more often too high than too low.", "The highest top in cell 3 is the highest point of a pull or a band, as no saddle converged, so it's rough, and more often too high than too low.", "The search in cell 3 was still finding lower chains or sites near its end."]}, "run_times": ["further relaxations at one charge, in r²SCAN at the searches' cutoff, in our DFT code, 3 runs (121 atoms): 129 to 148 s each on one H100.", "a stretch of the search for hops, in r²SCAN at the searches' cutoff, in our DFT code, 4 runs (121 atoms): 704 to 2,167 s each on one H100.", "bands that could complete a lower chain, in r²SCAN at the searches' cutoff, in our DFT code, 3 runs (121 atoms): 26 to 57 s each on one H100.", "single points in r²SCAN, with the search for lower states, in our DFT code, 10 runs (120 to 121 atoms): 94 to 766 s each on 8 vCPUs (AMD EPYC 9755).", "single points in r²SCAN, then r²SCAN+rVV10, then PBEsol, with the search for lower states, in our DFT code, 9 runs (121 atoms): 285 to 428 s each on 8 vCPUs (AMD EPYC 9755).", "single points in HSE06, then DD-PBE0, with the search for lower states, in our DFT code, 9 runs (121 atoms): 27 to 47 s each on one H100.", "relaxations of the film with the guest taken out, in r²SCAN at the searches' cutoff, in our DFT code, 4 runs (120 atoms): 644 to 2,125 s each on 4 vCPUs (AMD EPYC 9755)."]}